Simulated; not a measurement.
{"formula": "Mg2ScSbO6", "space_group": "R3", "property": "spin–orbit splittings at the band edges", "method": {"name": "r²SCAN with spin–orbit coupling", "program": "dft", "known_error": "In our tests on 11 semiconductors with no atom heavier than tellurium, r²SCAN's split-off energies were typically 5% under the measured ones (in Carrier and Wei, arXiv:cond-mat/0403409), while its gaps are usually too narrow, and its spin splittings have had only one test against measurement (Sakano et al., arXiv:1205.3005)."}, "notes": ["The bands, and so the gap, were made self-consistent with spin–orbit coupling, with no atom moved.", "Coordinates of k are in the reciprocal axes of the conventional cell.", "The remaining notes are on the crystal's structure and ground state.", "The gap in r²SCAN is typically 20 to 30% too narrow, by our tests."], "values": {"r²SCAN_gap_without_the_coupling_eV": 4.64, "r²SCAN_gap_with_the_coupling_eV": 4.64, "valence_top_at": "near k = (0.37, 0.17, 0.28)", "conduction_bottom_at": "Γ", "valence_spin_splitting_meV": 6, "conduction_spin_splitting_meV": 0, "conduction_spin_splitting_coefficient_α_eV_Å": "under 0.05"}, "structure": {"cell": {"a": 5.205, "c": 14.033}, "sites": [["Mg", "3a", 0, 0, 0], ["Mg", "3a", 0, 0, 0.4952], ["Sc", "3a", 0, 0, 0.2098], ["Sb", "3a", 0, 0, 0.7025], ["O", "9b", 0.0339, 0.3464, 0.7706], ["O", "9b", 0.041, 0.6709, 0.275]], "relaxed_in": "r²SCAN", "starting_structure": "a calculated one from the Alexandria database"}, "ground_state": {"method": "r²SCAN", "program": "dft", "energy_above_hull_meV_per_atom": 0, "magnetic_order": "none"}, "notes_on_the_results": {"notes": ["Without the coupling, neither edge is a threefold level that lies clear of the other bands, so no split-off energy is given.", "Spins at the valence edge: the band's two branches lie 6.2 meV apart. The edge is a valley away from the k-points at which time reversal makes them meet, so it has no linear coefficient.", "Spins at the conduction edge: the band's two branches lie within 1 meV of each other. Near Γ they have no splitting that is linear in k, or one with a coefficient under 0.05 eV Å. The fit gives about 0.007, which is too small to be resolved here."]}, "run_times": {"this_property": ["r²SCAN+SOC single point with band energies (10 atoms, 98 k-points, with a search for the band edges over many further k-points): 14 s on 16 vCPUs (AMD EPYC)."]}}